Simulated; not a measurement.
{"formula": "Ca4Au3As", "space_group": "I4/mmm", "property": "Bader charges", "method": {"name": "r²SCAN, with Bader's analysis of the density", "program": "our DFT code", "known_error": "In our tests on over 100 crystals, our DFT code's and VASP's mean charges of an element differed by 0.01 e in the median, and by about 0.3 e at most, in perchlorates, where our DFT code's match a calculation with all the electrons."}, "notes": ["Sites are numbered by element in the order of the structure's list, and are given only where an element's atoms differ by 0.05 e or more.", "A Bader charge is not an oxidation state: in a salt it's usually smaller, and in an alloy it also counts how the atoms share the space.", "Our own script averages the atoms' charges, and gives any maximum of the density on a bond between two like atoms of a non-metal or metalloid to those atoms.", "Electrons between the atoms, as in an electride, count as an atom's unless the density has a maximum there.", "The values leave out spin–orbit coupling."], "structure": {"cell": {"a": 5.118, "c": 14.335}, "sites": [["Ca", "8g", 0, 0.5, 0.1242], ["Au", "2a", 0, 0, 0], ["Au", "4e", 0, 0, 0.2434], ["As", "2b", 0, 0, 0.5]], "relaxed_in": "r²SCAN", "starting_structure": "a calculated one from the Alexandria database"}, "values": {"mean_charges_e": {"Ca": 1.4, "Au": -1.32, "As": -1.65}, "charges_of_unlike_sites_e": {"Au1": -1.18, "Au2": -1.39}, "mean_basin_volumes_Å3": {"Ca": 13.8, "Au": 32.8, "As": 34.4}}, "ground_state": {"method": "r²SCAN", "program": "our DFT code", "energy_above_hull_meV_per_atom": 60, "magnetic_order": "none"}, "run_times": {"this_property": ["Our DFT code, r²SCAN single point with Bader charges (8 atoms, 512 k-points): 20 s on 4 vCPUs (AMD EPYC)."]}}